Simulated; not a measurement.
{"formula": "InCl4", "space_group": "C2/m", "property": "band gap", "method": {"name": "HSE06, without phonons or spin–orbit coupling, but for the values that name the coupling", "program": "dft"}, "notes": ["HSE06's band edges were sought on its k-mesh, at points where the ground state's bands lie at or near their edges, and where its own levels pointed to a narrower gap. So a place that symmetry doesn't fix is usually taken from those bands, and is only rough.", "Coordinates of k are in the reciprocal axes of the conventional cell."], "values": {"band_gap_eV": 4.25, "gap_type": "indirect, but nearly direct", "valence_top_at": "near k = (0.31, 0, −0.25)", "conduction_bottom_at": "near k = (0.49, 0, −0.04)", "least_direct_gap_eV": 4.27, "least_direct_gap_at": "near k = (0.48, 0, −0.06)", "band_gap_with_spin_orbit_eV": 4.24}, "structure": {"cell": {"a": 6.423, "b": 11.093, "c": 8.85, "beta": 101.52}, "sites": [["In", "4g", 0, 0.1674, 0], ["Cl", "4i", 0.1036, 0, 0.835], ["Cl", "4i", 0.349, 0, 0.5114], ["Cl", "8j", 0.1318, 0.3229, 0.8326]], "relaxed_in": "r²SCAN+rVV10", "starting_structure": "a calculated one from the Open Quantum Materials Database"}, "ground_state": {"method": "r²SCAN+rVV10", "program": "dft", "energy_above_hull_meV_per_atom": 36, "band_gap_eV": 3.01, "magnetic_order": "none"}, "notes_on_the_results": {"notes": ["At their nearest, the two edges' k-points lie 0.26 Å⁻¹ apart.", "The gap with spin–orbit coupling is HSE06's, less the 0.01 eV that the coupling takes from the gap in r²SCAN on this structure."], "on_the_method": {"known_error": "In our tests on ten ionic halides to which it gave 4 to 6 eV, HSE06 was 1.1 to 2.6 eV narrower than the measured band gap."}}, "run_times": {"this_property": ["HSE06 single point with band energies (10 atoms, 18 k-points, bands at 7 k-points): 24 s on 16 vCPUs (Intel Xeon).", "r²SCAN single point, 2 runs (10 atoms): 8 s (30 k-points) and 23 s (144 k-points) on 4 vCPUs (Intel Xeon).", "r²SCAN single point with band energies, 2 runs (10 atoms, 30 k-points): 12 s (bands at 32 k-points) and 18 s (bands at 66 k-points) on 4 vCPUs (Intel Xeon).", "r²SCAN+SOC single point with band energies (10 atoms, 30 k-points, with a search for the band edges over many further k-points): 14 s on 16 vCPUs (Intel Xeon).", "Together these used 14 vCPU-minutes.", "Of these, the runs added for a study of the band edges with spin–orbit coupling (methods run: r²SCAN, r²SCAN+SOC) used 7.8 vCPU-minutes.", "A calculation may also rest on runs that weren't added for it."]}}